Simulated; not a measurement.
{"material": "amorphous Al₀.₈B₀.₂O₁.₅ on monolayer MoS₂", "family": "amorphous insulators on monolayer channels", "design": {"channel": "MoS2", "host": "Al", "guest": "B", "share": 0.2, "nitrogen": 0}, "what": "one periodic stack of amorphous Al₀.₈B₀.₂O₁.₅ and monolayer MoS₂, with two interfaces", "formula": "Al45Mo12B11H8O88S24", "method": "A stack is periodic, with one perfect trigonal prismatic sheet of 12 formula units between the two faces of a film of the insulator. The film was melted and quenched alone by the learned potential PET-MAD, with every mass set to 25 u, and four hydrogens on each face, which extra anions balance (two H₂O in an oxide). Restraints kept it within 21 Å, the anions apart, and each hydrogen on an anion near its face. That potential, with D3's dispersion, laid the sheet on the film and set the stack's height. Then r²SCAN+rVV10 relaxed its atoms for up to about eight steps at Γ, and r²SCAN at one other k-point lined up the sheet and the film's middle by the potentials at their atoms. The insulator's edges are medians over 6 cells of the glass alone, which PET-MAD quenched and r²SCAN relaxed. They are from PBE0 with 1/ε∞ of exact exchange, in one snapshot of PET-MAD's zero-point and 300 K vibrations. The sheet is cut from the 2H crystal, as r²SCAN+rVV10 relaxes that. Its edges are the free sheet's in HSE06, each moved as spin–orbit coupling moves r²SCAN's. The code is our DFT code, but for the crystal, the spin–orbit shifts and the glass's ε∞, which are VASP's.", "check_against_measurements": {"summary": "This method failed its check, against 20 barriers for holes by photoemission on MoS₂ and WS₂ of one or more layers. A change of insulator was 1.31 eV off (root mean square), where 0.5 was allowed and predicting no change gives 1.28. The values were 1.0 eV off, and the worst, one each of TiO₂ and ZnO, 2.5 eV. Three changes of channel on silica were 0.95 eV off, against 0.57. Six conduction edges by internal photoemission were from 0.4 eV too low to 1.4 eV too high. These figures are from before hydrogen was tethered to the anions in the melt. The channel's gap, which the barrier for electrons subtracts, is unchecked, as are the density, the permittivity and the bonds.", "properties": {}}, "caveats": ["The barriers rest on the dipoles of the film's faces, which the potential and the assumed amount of hydrogen set, and the standard errors leave that out. The potential feels no long-range field, and nothing keeps a film unpolarised. So a stack's barriers are for the film's middle, between faces whose own can differ by 2 eV. An insulator that is grown on a sheet may meet it quite differently, and its screening of the sheet's gap isn't included.", "A stack has a gap if r²SCAN gives it over 0.3 eV at its one k-point. The others are averaged in, and the mean is unsound if they are the majority.", "By our own rule, a cell is partly crystallised if its cations' strongest Bragg peak is over half a perfect crystal's. Glassy ones have 0.15 to 0.4 of it, and some lie between.", "The hybrid's gaps of these glasses can miss those of real films by about 2 eV either way. Silica's is 9.9 eV against a measured 8.9 (Afanas'ev and Stesmans, 2000).", "The quick quench leaves defects in some films, such as molecules of water, or silicon with under four anions."], "against_photoemission": "This very pair wasn't compared. In the check's Al₂O₃ on monolayer MoS₂, the insulator's conduction edge over the channel's valence edge is 0.31 eV above one group's measured value, and the barrier for holes is 0.61 eV below one group's measured value. In the check's Al₂O₃ on multilayer MoS₂, the barrier for holes is within 0.1 eV of the median of 2 series of measurements (whose values span 0.0 eV). This design may miss by another amount.", "this_stack": {"electron_barrier_ev": 3.116, "hole_barrier_ev": 2.478, "r2scan_gap_at_one_k_point_ev": 2.092}, "mean_of_all_stacks": {"electron_barrier_ev": 2.609, "hole_barrier_ev": 2.985, "percent_with_a_gap": 100.0}, "partly_crystallised": false, "strongest_bragg_peak_of_the_cations": 0.179, "closest_pair_across_without_hydrogen": {"atoms": "S–O", "angstrom": 2.87}, "hydrogens_on_no_anion": 0, "oxygens_with_two_or_more_hydrogens": 1, "quench_ps": 14.1, "structure_from_learned_potential": {"lattice_angstrom": [[11.0, 0.0, 0.0], [-5.5, 9.526, 0.0], [0.0, 0.0, 25.894]], "sites_fractional": [["Mo", 0.1719, 0.6734, 0.068], ["S", 0.8374, 0.3386, 0.0086], ["S", 0.8403, 0.3408, 0.1289], ["Mo", 0.3373, 0.005, 0.0691], ["S", 0.005, 0.6728, 0.008], ["S", 0.0065, 0.6745, 0.1278], ["Mo", 0.1719, 0.1725, 0.0677], ["S", 0.8384, 0.84, 0.0086], ["S", 0.8396, 0.84, 0.1287], ["Mo", 0.3389, 0.5068, 0.0679], ["S", 0.0045, 0.1722, 0.0082], ["S", 0.0072, 0.1746, 0.1282], ["Mo", 0.506, 0.8402, 0.0694], ["S", 0.172, 0.5067, 0.008], ["S", 0.1722, 0.5075, 0.1278], ["Mo", 0.5058, 0.3405, 0.0686], ["S", 0.1725, 0.0057, 0.0081], ["S", 0.1707, 0.0066, 0.1283], ["Mo", 0.6729, 0.6738, 0.0691], ["S", 0.3402, 0.3402, 0.0081], ["S", 0.3373, 0.3395, 0.1275], ["Mo", 0.839, 0.006, 0.0691], ["S", 0.5071, 0.6748, 0.0088], ["S", 0.5049, 0.6723, 0.1288], ["Mo", 0.6725, 0.1722, 0.0694], ["S", 0.3399, 0.8405, 0.0088], ["S", 0.3372, 0.8386, 0.1291], ["Mo", 0.8393, 0.507, 0.0686], ["S", 0.5044, 0.1713, 0.0098], ["S", 0.5047, 0.1732, 0.129], ["Mo", 0.0051, 0.8395, 0.068], ["S", 0.6729, 0.5085, 0.0092], ["S", 0.6727, 0.5069, 0.129], ["Mo", 0.0057, 0.34, 0.0682], ["S", 0.6726, 0.0061, 0.0101], ["S", 0.6728, 0.0065, 0.13], ["O", 0.8441, 0.2407, 0.7722], ["Al", 0.8658, 0.721, 0.658], ["O", 0.9374, 0.8725, 0.6999], ["B", 0.94, 0.5989, 0.7823], ["O", 0.7301, 0.8142, 0.3808], ["O", 0.8136, 0.4058, 0.487], ["O", 0.783, 0.0146, 0.9023], ["O", 0.6397, 0.0205, 0.3094], ["Al", 0.873, 0.4835, 0.6578], ["O", 0.0607, 0.4611, 0.5149], ["O", 0.1282, 0.4199, 0.2489], ["O", 0.9022, 0.7674, 0.2497], ["Al", 0.8174, 0.1748, 0.2976], ["B", 0.3044, 0.7158, 0.3012], ["Al", 0.427, 0.3166, 0.3011], ["O", 0.4835, 0.4629, 0.6634], ["B", 0.9657, 0.3301, 0.4958], ["Al", 0.7038, 0.6435, 0.5442], ["O", 0.5917, 0.2165, 0.8203], ["O", 0.1402, 0.2097, 0.4117], ["O", 0.8895, 0.2181, 0.5262], ["O", 0.0288, 0.9921, 0.8741], ["O", 0.3594, 0.1282, 0.8651], ["O", 0.5359, 0.5719, 0.5784], ["O", 0.0696, 0.6658, 0.7614], ["Al", 0.6973, 0.6751, 0.8104], ["Al", 0.6612, 0.1219, 0.7884], ["Al", 0.9534, 0.8547, 0.768], ["O", 0.9434, 0.7947, 0.4273], ["O", 0.0004, 0.6749, 0.6586], ["O", 0.2786, 0.2404, 0.8013], ["O", 0.5657, 0.6385, 0.7667], ["O", 0.8579, 0.0229, 0.5721], ["Al", 0.8141, 0.8428, 0.4388], ["O", 0.9447, 0.5731, 0.2396], ["O", 0.6157, 0.3379, 0.9116], ["Al", 0.9732, 0.1707, 0.412], ["Al", 0.9365, 0.5356, 0.5343], ["O", 0.9522, 0.3108, 0.4404], ["O", 0.8648, 0.1171, 0.3561], ["O", 0.8575, 0.4566, 0.5912], ["O", 0.1332, 0.9585, 0.7809], ["O", 0.4687, 0.941, 0.6399], ["O", 0.8712, 0.618, 0.3202], ["O", 0.0744, 0.3675, 0.6032], ["O", 0.8637, 0.6695, 0.7855], ["O", 0.3795, 0.6549, 0.2879], ["O", 0.3769, 0.8667, 0.3128], ["Al", 0.5902, 0.1265, 0.6169], ["B", 0.2335, 0.0074, 0.7396], ["O", 0.1349, 0.8767, 0.3488], ["Al", 0.9968, 0.7783, 0.4893], ["O", 0.3864, 0.4822, 0.4245], ["O", 0.4239, 0.2774, 0.3736], ["Al", 0.6411, 0.3249, 0.5103], ["Al", 0.2974, 0.9781, 0.3264], ["Al", 0.5251, 0.1594, 0.8852], ["B", 0.6286, 0.4255, 0.8772], ["O", 0.982, 0.4088, 0.6883], ["O", 0.3003, 0.6943, 0.5706], ["O", 0.0626, 0.4011, 0.8091], ["O", 0.0876, 0.0061, 0.6112], ["Al", 0.2947, 0.4736, 0.273], ["Al", 0.2178, 0.0547, 0.5607], ["Al", 0.4455, 0.0362, 0.6981], ["B", 0.9326, 0.3725, 0.7927], ["Al", 0.5385, 0.2262, 0.3955], ["O", 0.1632, 0.6503, 0.3042], ["O", 0.9926, 0.5843, 0.4043], ["O", 0.322, 0.231, 0.5537], ["Al", 0.591, 0.3783, 0.6855], ["O", 0.8741, 0.3581, 0.3033], ["Al", 0.9349, 0.9193, 0.5697], ["Al", 0.482, 0.049, 0.5064], ["B", 0.3764, 0.5454, 0.4662], ["O", 0.4829, 0.3426, 0.743], ["O", 0.8757, 0.1444, 0.241], ["Al", 0.0484, 0.0472, 0.6724], ["Al", 0.4938, 0.8508, 0.4503], ["O", 0.3161, 0.1204, 0.2848], ["O", 0.4328, 0.6847, 0.4706], ["B", 0.5107, 0.9679, 0.3405], ["Al", 0.9971, 0.7249, 0.3727], ["O", 0.3123, 0.4641, 0.5119], ["O", 0.4066, 0.4131, 0.243], ["Al", 0.1904, 0.1052, 0.8486], ["O", 0.594, 0.0641, 0.9112], ["O", 0.5914, 0.1804, 0.5532], ["O", 0.2066, 0.1185, 0.7083], ["O", 0.6232, 0.4981, 0.8414], ["O", 0.1866, 0.261, 0.8897], ["Al", 0.1411, 0.7237, 0.7002], ["O", 0.869, 0.0249, 0.4523], ["Al", 0.7095, 0.9453, 0.3573], ["O", 0.3136, 0.4875, 0.6147], ["Al", 0.8521, 0.9284, 0.8666], ["B", 0.673, 0.0232, 0.8822], ["O", 0.8535, 0.6407, 0.5201], ["O", 0.7209, 0.3473, 0.3845], ["Al", 0.9223, 0.1951, 0.6051], ["O", 0.5321, 0.1927, 0.4621], ["Al", 0.76, 0.4256, 0.3204], ["O", 0.7266, 0.7434, 0.8783], ["O", 0.7633, 0.1724, 0.6332], ["Al", 0.4659, 0.5693, 0.7137], ["O", 0.824, 0.8698, 0.8006], ["O", 0.2727, 0.4325, 0.7179], ["O", 0.977, 0.1545, 0.6669], ["Al", 0.1561, 0.4462, 0.6668], ["Al", 0.2672, 0.8002, 0.5281], ["O", 0.6159, 0.0779, 0.7245], ["O", 0.4962, 0.6833, 0.6572], ["Al", 0.8094, 0.237, 0.7], ["O", 0.4712, 0.0708, 0.3567], ["Al", 0.3882, 0.7531, 0.6337], ["O", 0.612, 0.9828, 0.4956], ["O", 0.2394, 0.6506, 0.6746], ["O", 0.883, 0.4643, 0.8006], ["O", 0.7369, 0.3485, 0.6979], ["O", 0.6445, 0.9958, 0.8307], ["B", 0.9099, 0.6552, 0.267], ["Al", 0.8759, 0.4204, 0.4234], ["Al", 0.2085, 0.4937, 0.5606], ["Al", 0.4402, 0.2235, 0.7977], ["O", 0.8185, 0.76, 0.5985], ["O", 0.5443, 0.9076, 0.386], ["O", 0.2429, 0.9101, 0.7011], ["Al", 0.4219, 0.4063, 0.5434], ["O", 0.5875, 0.4488, 0.5156], ["O", 0.2981, 0.3678, 0.3233], ["O", 0.5002, 0.1897, 0.6564], ["B", 0.4623, 0.5517, 0.6261], ["Al", 0.0356, 0.498, 0.2711], ["Al", 0.7867, 0.0288, 0.511], ["O", 0.7412, 0.5516, 0.671], ["O", 0.0595, 0.9419, 0.5203], ["Al", 0.2978, 0.2905, 0.7361], ["O", 0.3224, 0.9741, 0.5512], ["O", 0.3637, 0.8865, 0.4711], ["O", 0.6017, 0.3651, 0.2922], ["O", 0.0936, 0.704, 0.5131], ["O", 0.3764, 0.0747, 0.7568], ["Al", 0.2998, 0.3304, 0.3893], ["O", 0.7462, 0.7985, 0.5032], ["H", 0.9233, 0.7855, 0.2135], ["H", 0.2315, 0.0988, 0.2664], ["H", 0.4726, 0.4491, 0.2151], ["H", 0.9681, 0.2207, 0.232], ["H", 0.1642, 0.3145, 0.8656], ["H", 0.1092, 0.2182, 0.914], ["H", 0.6719, 0.7028, 0.9088], ["H", 0.1231, 0.5007, 0.8138]]}, "structure_after_r2scan": {"lattice_angstrom": [[11.0, 0.0, 0.0], [-5.5, 9.526, 0.0], [0.0, 0.0, 25.894]], "sites_fractional": [["Mo", 0.1914, 0.6921, 0.0675], ["S", 0.8566, 0.3574, 0.0079], ["S", 0.859, 0.3589, 0.1287], ["Mo", 0.357, 0.0242, 0.0684], ["S", 0.0239, 0.6913, 0.0072], ["S", 0.0254, 0.693, 0.1276], ["Mo", 0.1912, 0.1916, 0.067], ["S", 0.8572, 0.8592, 0.0077], ["S", 0.8583, 0.8586, 0.1284], ["Mo", 0.3578, 0.5253, 0.067], ["S", 0.0231, 0.1913, 0.0073], ["S", 0.0263, 0.193, 0.1279], ["Mo", 0.525, 0.859, 0.0686], ["S", 0.1907, 0.5253, 0.007], ["S", 0.192, 0.5258, 0.1276], ["Mo", 0.5247, 0.3585, 0.0677], ["S", 0.1916, 0.0244, 0.0071], ["S", 0.1901, 0.0254, 0.128], ["Mo", 0.6914, 0.6922, 0.0683], ["S", 0.359, 0.3586, 0.0066], ["S", 0.3568, 0.3581, 0.1266], ["Mo", 0.8576, 0.0253, 0.0686], ["S", 0.5259, 0.6936, 0.0075], ["S", 0.5234, 0.6904, 0.1284], ["Mo", 0.6912, 0.1909, 0.0688], ["S", 0.359, 0.8591, 0.0078], ["S", 0.357, 0.8576, 0.1287], ["Mo", 0.858, 0.5251, 0.0681], ["S", 0.5233, 0.1895, 0.0086], ["S", 0.5237, 0.1918, 0.1287], ["Mo", 0.0243, 0.8586, 0.0674], ["S", 0.692, 0.5269, 0.0081], ["S", 0.691, 0.5249, 0.1286], ["Mo", 0.0247, 0.3589, 0.0678], ["S", 0.6918, 0.0251, 0.0092], ["S", 0.6913, 0.0247, 0.1295], ["O", 0.8362, 0.2353, 0.774], ["Al", 0.8569, 0.714, 0.6574], ["O", 0.9265, 0.8663, 0.6984], ["B", 0.9315, 0.5918, 0.7819], ["O", 0.7254, 0.8076, 0.3792], ["O", 0.8076, 0.4002, 0.4867], ["O", 0.7794, 0.0117, 0.9008], ["O", 0.6357, 0.0148, 0.3088], ["Al", 0.8656, 0.4772, 0.6581], ["O", 0.0541, 0.454, 0.5148], ["O", 0.126, 0.4141, 0.249], ["O", 0.93, 0.7779, 0.2501], ["Al", 0.8137, 0.1697, 0.2975], ["B", 0.3004, 0.7105, 0.3008], ["Al", 0.4221, 0.3099, 0.3014], ["O", 0.4764, 0.457, 0.6642], ["B", 0.9581, 0.3233, 0.4958], ["Al", 0.6966, 0.6376, 0.5442], ["O", 0.584, 0.2106, 0.8208], ["O", 0.1344, 0.2056, 0.4115], ["O", 0.8804, 0.2106, 0.5257], ["O", 0.0357, 0.0094, 0.8775], ["O", 0.3658, 0.1506, 0.8713], ["O", 0.5285, 0.5649, 0.5788], ["O", 0.0599, 0.6523, 0.7604], ["Al", 0.6964, 0.6752, 0.8108], ["Al", 0.6521, 0.1139, 0.7892], ["Al", 0.9472, 0.849, 0.7659], ["O", 0.9347, 0.7859, 0.4274], ["O", 0.9926, 0.6693, 0.659], ["O", 0.2686, 0.233, 0.8022], ["O", 0.5652, 0.6384, 0.7665], ["O", 0.8541, 0.0177, 0.5717], ["Al", 0.8053, 0.8346, 0.438], ["O", 0.9411, 0.5655, 0.2382], ["O", 0.638, 0.3491, 0.9103], ["Al", 0.9666, 0.1648, 0.4121], ["Al", 0.9299, 0.5295, 0.5344], ["O", 0.9454, 0.3046, 0.4403], ["O", 0.8602, 0.112, 0.3558], ["O", 0.8516, 0.4499, 0.5914], ["O", 0.1234, 0.9373, 0.7773], ["O", 0.4645, 0.9356, 0.6394], ["O", 0.8706, 0.615, 0.3187], ["O", 0.0663, 0.3615, 0.6031], ["O", 0.8568, 0.6643, 0.7843], ["O", 0.3765, 0.6496, 0.2887], ["O", 0.3725, 0.8611, 0.3125], ["Al", 0.5842, 0.12, 0.6171], ["B", 0.2269, 0.9957, 0.7398], ["O", 0.1334, 0.8723, 0.3513], ["Al", 0.9894, 0.7715, 0.4894], ["O", 0.3902, 0.4698, 0.4277], ["O", 0.4165, 0.2657, 0.3732], ["Al", 0.6358, 0.3183, 0.5107], ["Al", 0.2938, 0.973, 0.327], ["Al", 0.5306, 0.1684, 0.8874], ["B", 0.6378, 0.4305, 0.8758], ["O", 0.9742, 0.401, 0.6889], ["O", 0.2944, 0.6882, 0.5703], ["O", 0.0542, 0.3991, 0.8117], ["O", 0.0833, 0.9974, 0.6115], ["Al", 0.2918, 0.468, 0.2738], ["Al", 0.2121, 0.0467, 0.5607], ["Al", 0.44, 0.03, 0.6985], ["B", 0.9229, 0.3674, 0.7946], ["Al", 0.5353, 0.22, 0.3954], ["O", 0.1588, 0.6456, 0.3026], ["O", 0.9867, 0.5777, 0.4032], ["O", 0.315, 0.2229, 0.5535], ["Al", 0.5831, 0.372, 0.6863], ["O", 0.8701, 0.3529, 0.3026], ["Al", 0.9305, 0.9138, 0.5702], ["Al", 0.4757, 0.0422, 0.5061], ["B", 0.3687, 0.5353, 0.4664], ["O", 0.4743, 0.3359, 0.744], ["O", 0.8729, 0.1376, 0.2412], ["Al", 0.0443, 0.041, 0.6723], ["Al", 0.4849, 0.8425, 0.4497], ["O", 0.3112, 0.1133, 0.2847], ["O", 0.4115, 0.6727, 0.4671], ["B", 0.507, 0.9622, 0.34], ["Al", 0.9925, 0.7201, 0.373], ["O", 0.3058, 0.4576, 0.5126], ["O", 0.4019, 0.4066, 0.2436], ["Al", 0.1987, 0.1367, 0.8594], ["O", 0.5932, 0.0657, 0.9117], ["O", 0.5856, 0.1728, 0.5531], ["O", 0.2008, 0.1115, 0.7086], ["O", 0.6168, 0.497, 0.8412], ["O", 0.1812, 0.2891, 0.8895], ["Al", 0.1346, 0.7169, 0.7], ["O", 0.8607, 0.0176, 0.4516], ["Al", 0.7055, 0.9399, 0.3569], ["O", 0.3052, 0.4792, 0.6152], ["Al", 0.8576, 0.9306, 0.8675], ["B", 0.6671, 0.0189, 0.8822], ["O", 0.847, 0.6347, 0.5208], ["O", 0.7166, 0.3421, 0.3837], ["Al", 0.9161, 0.189, 0.6057], ["O", 0.5284, 0.1869, 0.4619], ["Al", 0.757, 0.422, 0.3196], ["O", 0.7373, 0.7435, 0.8794], ["O", 0.7574, 0.1665, 0.6341], ["Al", 0.461, 0.5647, 0.7145], ["O", 0.8265, 0.8709, 0.8017], ["O", 0.2665, 0.4271, 0.7189], ["O", 0.9752, 0.1495, 0.6662], ["Al", 0.1491, 0.4392, 0.6669], ["Al", 0.2608, 0.7925, 0.5269], ["O", 0.6106, 0.0728, 0.7249], ["O", 0.4885, 0.6768, 0.6574], ["Al", 0.8007, 0.2316, 0.7009], ["O", 0.4684, 0.0652, 0.3564], ["Al", 0.3817, 0.7476, 0.6336], ["O", 0.6035, 0.9726, 0.4957], ["O", 0.2313, 0.6429, 0.6737], ["O", 0.8723, 0.4585, 0.8022], ["O", 0.7304, 0.3444, 0.6995], ["O", 0.6307, 0.9857, 0.8313], ["B", 0.9172, 0.6544, 0.2664], ["Al", 0.8704, 0.4147, 0.4232], ["Al", 0.2014, 0.4872, 0.561], ["Al", 0.4317, 0.2172, 0.7987], ["O", 0.8109, 0.7548, 0.5982], ["O", 0.5405, 0.9022, 0.3857], ["O", 0.2422, 0.9033, 0.7003], ["Al", 0.4156, 0.3987, 0.5435], ["O", 0.5817, 0.4414, 0.5165], ["O", 0.2967, 0.3648, 0.3247], ["O", 0.4957, 0.1843, 0.657], ["B", 0.4541, 0.5446, 0.6265], ["Al", 0.0321, 0.4913, 0.2702], ["Al", 0.7797, 0.0206, 0.5109], ["O", 0.7327, 0.5444, 0.67], ["O", 0.0532, 0.9353, 0.5203], ["Al", 0.2886, 0.2829, 0.7366], ["O", 0.3162, 0.9661, 0.5509], ["O", 0.357, 0.882, 0.47], ["O", 0.5975, 0.3612, 0.2923], ["O", 0.0868, 0.6969, 0.5123], ["O", 0.37, 0.0673, 0.7582], ["Al", 0.2968, 0.3229, 0.3902], ["O", 0.7359, 0.79, 0.502], ["H", 0.9578, 0.796, 0.2144], ["H", 0.2278, 0.0902, 0.2651], ["H", 0.4691, 0.4434, 0.2161], ["H", 0.9662, 0.2122, 0.2323], ["H", 0.1506, 0.3305, 0.8625], ["H", 0.1083, 0.2532, 0.9159], ["H", 0.6827, 0.7034, 0.9101], ["H", 0.1123, 0.4998, 0.8147]]}, "definitions": "The barrier for holes is the channel's valence edge less the insulator's, and that for electrons is the insulator's conduction edge less the channel's. By our own rule, the glass's valence edge passes over one filled level for every 20 anions, which in oxides usually puts it 0.2 to 0.7 eV under the highest, and with nitrogen can put it further. Its conduction edge passes over up to as many empty levels that are spread over fewer than ten atoms.", "run_times": ["r²SCAN and HSE06 on the channel in our DFT code, 2 runs (3 to 12 atoms): 8 to 30 s each on 16 vCPUs (AMD EPYC, Intel Xeon).", "melt, quench and vibrations of the glass with PET-MAD, 6 runs (125 atoms): 2,218 to 2,417 s each on 4 vCPUs (AMD EPYC).", "r²SCAN relaxation of the glass in our DFT code, 6 runs (125 atoms): 104 to 280 s each on 16 vCPUs (AMD EPYC).", "levels of the glass in our DFT code, once with HSE06 and twice with dielectric-dependent PBE0, 6 runs (125 atoms): 142 to 406 s each on 16 vCPUs (AMD EPYC, Intel Xeon).", "melt and quench of the film with PET-MAD, 16 runs (152 atoms): 932 to 2,640 s each on 4 vCPUs (AMD EPYC, Intel Xeon).", "relaxation of the sheet on the film with PET-MAD and D3, 16 runs (188 atoms): 267 to 714 s each on 4 vCPUs (AMD EPYC, Intel Xeon).", "r²SCAN+rVV10 relaxation of the stack in our DFT code, 16 runs (188 atoms): 43 to 129 s each on 16 vCPUs (AMD EPYC, Intel Xeon)."]}